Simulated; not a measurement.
{"formula": "Mg2CdO3", "space_group": "P-3m1", "property": "point defect", "of": {"defect": "Fe on Mg's site"}, "method": {"name": "r²SCAN supercell at one k-point, searched from several starting structures in PBEsol, relaxed in VASP, given its energies by single points in our DFT code, corrected for its size, and set against HSE06's band edges", "program": "VASP 6.6.1 for the supercells' structures, with our DFT code for their energies, our DFT code for the band edges and the permittivity, and pydefect 0.10.1 for the correction", "known_error": "Twenty-nine levels of Ti to Cu, nearly all in tetrahedral semiconductors, were 0.2 eV from measured ones on average, but both in gaps of over 3.5 eV were 0.8 too high; formation energies were 0.5 eV off for Schottky and Frenkel pairs, nearly all in halides, and a like calculation of neutral oxygen vacancies was 0.8 eV off. All those tests but the oxygen vacancies' had VASP's energies for the supercells, and not our DFT code's. The cells weren't relaxed again in our DFT code, which would usually change the energies only slightly. A capture's relaxation and emission peak are more sensitive to that."}, "notes": ["Charges from +4 to −2 were calculated, in a supercell of 72 atoms whose images lie 9.9 Å apart. There, at one mean-value k-point, away from Γ, VASP relaxed 35 defect structures with PBEsol, and then, with r²SCAN, the best at each charge that the defect held. A relaxation stops, often at its first step in the second functional, once it is predicted to gain under 4 meV more in the first or 8 meV in the second, and that gain is counted. One that runs out of steps may have up to 50 meV left. The size correction (after Kumagai and Oba) uses a static permittivity of 12.3 to 13.3 by axis.", "The remaining notes are on the crystal's structure and ground state.", "The gap in r²SCAN is typically 20 to 30% too narrow, by our tests."], "caution": "Some of these results are doubtful; see the notes after them.", "structure": {"cell": {"a": 3.08, "c": 7.702}, "sites": [["Mg", "2d", "1/3", "2/3", 0.344], ["Cd", "1a", 0, 0, 0], ["O", "1b", 0, 0, 0.5], ["O", "2d", "1/3", "2/3", 0.8055]], "relaxed_in": "r²SCAN", "starting_structure": "a calculated one from the Open Quantum Materials Database"}, "values": {"host_band_gap_eV": 3.65, "stable_charges": [3, 2, 1, 0], "transition_levels": [{"charges": "+3/+2", "above_valence_band_eV": 0.72, "below_conduction_band_eV": 2.92}, {"charges": "+2/+1", "above_valence_band_eV": 0.96, "below_conduction_band_eV": 2.68}, {"charges": "+1/0", "above_valence_band_eV": 3.17, "below_conduction_band_eV": 0.48}], "formation_energy_with_fermi_level_at_valence_band_top_eV": {"+3": -4.17, "+2": -3.45, "+1": -2.49, "0": 0.68}, "formation_energy_with_fermi_level_in_mid_gap_eV": -0.67, "growth_for_these_energies": {"favours_the_defect": "most", "chemical_potentials_from_elements_at_0_K_eV": {"Fe": -0.54, "Mg": -3.43}, "in_equilibrium_with": ["the phases into which the crystal would decompose, in its place", "elemental Cd", "solid CdO from the Materials Project", "solid MgO from the Materials Project", "solid MgFe₂O₄ from the Materials Project"]}, "unpaired_electrons": {"+3": 3, "+2": null, "+1": 5, "0": 4}, "capture_of_a_carrier": {"charge_before": 2, "captures": "electron", "zero_phonon_line_eV": 2.68, "relaxation_energy_eV": 1.12, "mean_phonon_energy_meV": 65, "huang_rhys_factor": 17.1, "classical_barrier_to_nonradiative_capture_eV": 0.55, "emission_peak_if_radiative_eV": 1.57, "emission_width_at_300_K_eV": 0.69}}, "ground_state": {"method": "r²SCAN", "program": "our DFT code", "energy_above_hull_meV_per_atom": 53, "magnetic_order": "none"}, "notes_on_the_results": {"notes": ["Aligned by the mean electrostatic potential, HSE06's valence-band top lies 0.80 eV below r²SCAN's, and its conduction-band bottom 0.13 eV above r²SCAN's, whose gap is 2.72 eV with the supercell's settings. Unless it is said below, a deep level stays put while those edges move, so its depth changes by that edge's shift.", "The formation energies and levels are from single points in our DFT code with r²SCAN, at the same k-point, on the structures that VASP relaxed: the perfect cell's and the defect's at charges of +4, +3, +2, +1 and 0. The elements' energies are our DFT code's too, as the chemical potentials are. The structures, the spins, the orbitals that decide which states count and the relaxation that follows a capture are VASP's. So are r²SCAN's own gap and band edges above. Any other structure's energy is VASP's, plus the two codes' difference at the nearest of those charges.", "At a charge of 0, with four unpaired electrons and 92% of the atoms' spin on one Fe, it has 6 O at 2.12 to 2.20 Å, where Mg had 6 O at 2.12 to 2.15 Å. At a charge of +1, with five unpaired electrons and 85% of the atoms' spin on one Fe, it has 6 O at 2.07 Å, where Mg had 6 O at 2.12 to 2.15 Å. At a charge of +2, with four unpaired electrons and 88% of the atoms' spin on one Fe, it has 6 O at 1.90 to 2.14 Å, where Mg had 6 O at 2.12 to 2.15 Å. At a charge of +3, with three unpaired electrons and 90% of the atoms' spin on one Fe, it has 6 O at 1.89 to 1.93 Å, where Mg had 6 O at 2.12 to 2.15 Å.", "These energies put the crystal 53 meV per atom above its competing phases of other formulas, so it is taken as level with them, which narrows the chemical potentials' range or fixes them.", "At a charge of +2 the defect can capture an electron from the conduction-band bottom, which frees 2.68 eV. The atoms then move, by 1.7 amu^½ Å in mass-weighted distance, and give 1.12 eV to phonons, so the emission peaks at 1.57 eV. Of that relaxation, 0.37 eV is the correction for the cell's size, mostly for the ions' polarisation beyond it. The motion and its forces are only those within the cell. By the forces that set off that motion, the phonons' mean energy is 65 meV, and so the Huang–Rhys factor is 17. That makes the band 0.64 eV wide at half its height in the cold, and 0.69 eV at 300 K. The two states' parabolas cross 0.55 eV up, which is the classical barrier to capture without light. Any error in HSE06's gap passes into these energies. Stiff modes rule the phonons' mean energy, so the Huang–Rhys factor is a lower bound. This isn't the light of a transition within Fe's own d or f shells, which wasn't calculated. In our tests in GaN, this method's emission peaks were 0.15 to 0.9 eV too low.", "Where Fe has a partly filled d or f shell, its levels are less sure, since r²SCAN misplaces such a shell. The spin isn't settled, since with two unpaired electrons the charge of +2 lies only about 0.12 eV higher than with four.", "With the Fermi level at the valence-band top, the formation energy is −2.06 eV at a charge of +4. By these runs that charge is never stable, and in a larger cell the defect may not keep it.", "O₂ is taken as no richer than at 1000 K and 1 bar, and all else is at 0 K. With the Fermi level less than 2.49 eV above the valence-band top its energy is below zero, so it would form until it had pushed the Fermi level back. No growth is in equilibrium with so unstable a crystal. Its own atoms' chemical potentials are on average 0.05 eV higher than those that are used, and one element's may be many times that, which would shift the formation energies, but not the levels.", "The level (+3/+2) lies inside r²SCAN's own valence band, and would leave the gap if it moved with that edge to HSE06's. An electron that might trap itself beside it wasn't sought. Only the nearest neighbours are listed, so longer bonds may be left out. HSE06 often makes so wide a gap too narrow, by a few tenths of an eV or, in the widest, by over 2 eV, so levels may lie further from one edge or both than is given, and one just inside the true gap may be missed. The edges' error also passes into the formation energies of charged states, and of those with a shallow or localised carrier."]}, "run_times": {"this_property": ["Our DFT code, r²SCAN single point (6 atoms, 144 k-points): 4 s on 4 vCPUs (Intel Xeon 6975P-C).", "Our DFT code, HSE06 single point with band energies (6 atoms, 144 k-points, bands at 3 k-points): 22 s on 16 vCPUs (Intel Xeon).", "Our DFT code, r²SCAN single point with band energies (6 atoms, 400 k-points, bands at 4 k-points): 8 s on 4 vCPUs (Intel Xeon).", "Our DFT code, r²SCAN DFPT Γ-point phonons, permittivity and Born charges with their ground state (6 atoms, 243 k-points, further k-points of its own for the field's response): 14 s on 16 vCPUs (AMD EPYC).", "pydefect, finite-size charge corrections, 40 runs: 2 to 3 s each on 4 vCPUs, summing to 89 s.", "Our DFT code, r²SCAN single point, 6 runs (72 atoms, 1 k-point): from 22 s to 86 s (spin-polarised) on 4 vCPUs (Intel Xeon), summing to 4.2 min.", "Its runs, timed or not, include those on the perfect crystal, and any on an element, but not those behind its hull of competing phases."]}}